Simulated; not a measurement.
{"film": "CoSi2", "face": "CoSi₂(110)", "precursor": "Co(CH2CHCH2)(CO)3", "co_reactants": ["SiH2Cl2"], "about": "A calculated cycle of thermal atomic layer deposition (ALD), in growth on one face of the film itself, so it says nothing of nucleation on another material. Its values are calculated, and use a measurement only where they say so. The precursor and the process may never have been tried, and volatility wasn't calculated. * marks an adsorbed species, (g) a gas and (s) a solid. Formulas show which atoms are joined, and no multiple bonds.", "caveat": "In rev-vdW-DF2's tests of this slab with Cl, CO and an adatom, a finer k-mesh than the energies' moved an energy of adsorption by up to 0.03 eV (1.8%), a wider cell (where the site was the same) by 0.02 eV (1.3%), and more held layers by 0.03 eV (1.8%), where the percentages are of those energies' mean size.", "series": ["Thermal ALD on CoSi₂(110) with SiH2Cl2, in which the metal's precursor changes", "Thermal ALD on CoSi₂(110) from Co(CH2CHCH2)(CO)3, in which the co-reactant changes", "Thermal ALD from Co(CH2CHCH2)(CO)3 and SiH2Cl2, in which the film or its face changes"], "conditions": "Co(CH2CHCH2)(CO)3 at 10 Pa for 2 s, then SiH2Cl2 at 100 Pa for 10 s, each followed by 5 s in vacuum.", "method": {"slab": "The slab was cut from the crystal at rev-vdW-DF2's lattice (a = 5.349 Å), and is 7.6 Å thick, with its lowest 60% of atoms held and Co and Si outermost. In rev-vdW-DF2 its surface energy is 16% above that of the lowest face that was tried, (111), at chemical potentials midway between those of the film's equilibria with its two neighbouring solids.", "dft": "Plane-wave PAW DFT in our DFT code. Each adsorbed fragment and each step was calculated alone on a slab about 11 to 14 Å wide. Learned potentials proposed poses and paths, and rev-vdW-DF2 gave the structures and the adsorbates' harmonic vibrations. r²SCAN+rVV10, optB88-vdW and RPBE are single points on those. optB88-vdW is close kin to rev-vdW-DF2, so their agreement shows little. RPBE has no dispersion, and can leave a molecule unbound on those structures, which acts as a false barrier to its landing, so its kinetics means little for bulky precursors.", "network": "The steps were listed by rule: the loss of each ligand, the scissions of small fragments, chosen transfers of H and of ligands, and the ways to volatile products. A step outside that list may be faster. A metal complex or silane that any of our cycles doses is taken only in the pose in which it lands, even where a step makes it on the face. Some have a form that is lower by 0.2 to about 2 eV, so such a step can be far too slow. A larger ligand breaks down only by the one or two routes that a rough search with the learned potential PET-MAD found easiest, and takes H in one order. That choice matters: for one Ru precursor, adding other cycles' carbon fragments cut the growth 7 to 600 times, and the precursor's own deposition thousands of times.", "rates": "Harmonic transition-state theory, on the adsorbates' own modes less a saddle's lowest, with those under 50 cm⁻¹ raised to that, and ideal gases with their full entropy. There's no tunnelling, and equivalent paths count once. Diffusion and a molecule's landing in its adsorbed state are assumed to have no barrier. An atom joins or leaves a solid, with no barrier, as a bare adatom. On a flat face a lone one usually lies well above the solid, so the last ligand may leave more easily at a real step or island. A metal atom can also do so with one of the face's O, as at a kink, and in a further run with one halogen. Either can give etching, which may or may not be real. Where DFT's layers of a compound film's own elements, or of Al or Zn, gather into islands, atoms also pass straight between those and the solids, which can speed etching as well as growth, though a step's values are a lone adatom's. Other atoms first have to leave theirs.", "simulation": "Our own mean-field rate equations, with 15 sites a nm² and nothing fitted to measurements, ran from the clean face for up to 100 cycles. Residues can go on building up for thousands, so even a growth that isn't marked as still changing may later fall, or stop. By-products never return, one with a metal, Si or B but no C or H leaves no faster than its vapour pressure in that functional allows (where it isn't also a reactant, and the calculated solids and 100 Pa of O2 can make it up; RPBE's is often many powers of ten above the others', and can give false etching), and the face keeps its structure. In a cycle, residues stay on top and block the face, and a solid that their chemical potentials favour is only noted. The precursor was also run by itself, on the steps that all its cycles on this face share, and once more with its metal's carbides, nitrides, oxides and phosphides free to grow and one atomic layer of the film within reach. Any carbon of its own can also become graphite, with no barrier, in a third such run, and in no other. In those three its own O, and its N except on a nitride, are crowded as its other fragments are. No other solid has a surface of its own, so the model can miss the growth of an oxide that ends a real window. The cycles ended sooner only where they repeated exactly, or were very slow to integrate. Any others are marked as still changing if their deposit varied by over 5% plus 0.005 atoms a nm² in the last 30, unless they swing. A swing's mean can depend on the time steps. The metal and each calculated compound of the film's two elements can grow, with no barrier to nucleation or to mixing, though a bare metal atom reaches a compound only through its pure solid, and one atomic layer of the earlier film can react in each cycle, or in the whole of a reactant's run by itself. Many windows rest on that depth. Si or B that nothing takes up stays adsorbed, so its dose limits itself by assumption. Bare foreign adatoms that are under 1e-20 a site name no solid, unless the face also holds islands of them, or bare carbon chains.", "crowding": "A fragment's binding weakens as in DFT's layers of it, or of one with the same two or more atoms other than H, and steeply beyond the densest, which a small cell can make too sharp for a large ligand. Any other, and NH3, is raised by the layer's spreading pressure times its van der Waals footprint, and if it's volatile by at most its binding. Any attraction in DFT's layers is left out, unless single atoms gather into islands. A gas with a calculated vapour pressure counts as volatile above 1e-4 Pa, a sharp switch that can itself start or stop the growth. Only this cycle's own layers lend their curves, so another cycle on this face may crowd the same fragment differently. A molecule that may lie on top of the layer takes almost no room, so one that evaporates slowly can pile up past a layer. A metal complex's saddle is raised as its reactants are, and any other by the mean of its two sides. There are no hydrogen bonds between unlike species, so NH3 and H2O are hindered too much. In 5678 of our rev-vdW-DF2 calculations of a fragment or a saddle in a layer of another, made after this rule was chosen, the mean rise was 0.52 eV, and 0.80 eV by this rule, whose mean error was 0.50 eV (77% of the rises' mean size). 40% of those layers were of O, CO, Cl or F, and 75% on pure metals. A full layer can jam, since a step's products need their whole size in it, which can give a false lack of growth. Growth can be very sensitive to those sizes: making one residue 7% smaller cut one cycle's a hundredfold, and giving fragments that differ only in H their own sizes, in place of one, moved some onsets by over 200 K, in several functionals alike. The model also assumes that H crowds only H, that bare metal atoms crowd only each other, that a co-reactant's own O, N, halogen, Si, B, Al or Zn species crowd only each other (but for O beside a halide or oxide precursor), and that all the rest crowd each other. In DFT's layers those groups do crowd each other. The assumption stands in for a real layer's defects and for reactions on top of it, so the groups' amounts can add up to more than a real face holds. One further run has a single group. Where a layer was calculated in two cells, and its lone fragment binds more strongly in the wider one than in the narrower, that gain is left out, as is any smaller repulsion."}, "checks_against_measurements": ["This model missed our pass mark against published processes (70% of each outcome right, and temperatures within 50 K, better than guessing their median and 75% in order). So did an earlier version, whose cases guided its changes. It ran at its own doses, on flat faces, and is fitted to no case, but wasn't built blind to any. Growth counted, self-limited or not, at any temperature that the paper tried, unless one foreign solid stayed favoured. The figures are rev-vdW-DF2's. Its new cases are too few for a pass. Of 6 processes that grew the metal, it grew it in 3, but all of those are just old cases with one more dose. In 6 that grew an oxide or a nitride, it grew no metal, but nothing else either. For 7 precursors, its temperatures of decomposition were a mean 219 K from the published ones (42% of the absolute temperature; +162 K with its sign), or 120 K (23%; +40 K) if their carbon can become graphite, against 85 K for guessing their median. Many of the published ones are only upper bounds, and one is disputed. On the old cases, which are no test of the changes, it grew the metal in 19 of the 24 that did (RPBE in 4, and rev-vdW-DF2 in 2 if every adsorbate crowds every other), and wrongly in 3 of the 11 that didn't. It was off by 78 K (16%; +58 K) in 18 lowest reported temperatures of growth, against 47 K for guessing, and by 267 K (50%; +255 K) in 8 of decomposition, or 126 K (24%; +37 K) with graphite, against 86 K. Temperatures outside 50 to 650 °C count as those ends, and without graphite 9 of the 15 precursors didn't decompose below 650 °C. Most of the processes that grew the metal burn the ligands of Ru, Rh or Ir, and none confirms the model's growth from a chloride, or of a silicide or an aluminide.", "The model also missed our pass mark on published processes for Co, Cu, Ni, Pt, W and four nitrides, with no silicide or aluminide among them. They were listed beforehand, but the model was then changed after runs on closely related cycles, and a few weren't calculated. In rev-vdW-DF2 it grew the metal in 13 of 15 that did (7 if every adsorbate crowds every other, and 4 in RPBE), though two of those were only a Cu precursor's own decomposition. The count stayed at 13 until more of nitrogen's steps were added, which made it 14, but that came after these results had been seen, so the gain is no test. It grew the metal in just 2 of 12 more that had been set aside as poorer tests. It grew a conducting nitride in 2 of 10 that did, and only from 450 °C. Of 28 that gave an oxide, another nitride or nothing, it wrongly grew the conductor in 11 (4 with that crowding), and nothing in 14. With O₂ or O₃ as the only co-reactant, all 12 processes of Co, Cu, Ni and W really gave oxides, but it gave the metal in 7. It was off by a mean 122 K (23% of the absolute temperature; +89 K with its sign) in 11 lowest reported temperatures of growth, most of all on the nitrides, against 79 K for guessing their median. In 11 temperatures of decomposition, many only bounds and none on Cu or Ni, it was off by 264 K (51%; +264 K), or 135 K (26%; +84 K) with graphite, against 66 K. Those figures count as 650 °C the 2 that didn't grow below that, and the 7 that didn't decompose (1 with graphite).", "Against the tabulated enthalpies of 26 whole reactions of 12 precursors (halides, carbonyls and RuO₄), for each molecule of precursor, the mean absolute error was 1.57 eV (47% of the mean size) in rev-vdW-DF2, 1.59 (47%) in r²SCAN+rVV10, 1.94 (57%) in optB88-vdW and 1.76 (52%) in RPBE. Every one was too far uphill in every method, so the methods' spread doesn't show this error. VASP repeated three of them in all but RPBE, and was a further 0.05 to 0.36 eV uphill (2% to 13% of the error). In rev-vdW-DF2, 93 differences between them of over 0.3 eV (5.1 on average) were 15% off, and 95% had the right sign. So rev-vdW-DF2 missed our pass mark (0.5 eV and 15%). For 3 that burn two precursors' ligands, the mean absolute error was 5.53 eV (8.9% of the mean size) in rev-vdW-DF2, 4.46 (7.1%) in r²SCAN+rVV10, 5.67 (9.1%) in optB88-vdW and 4.88 (7.8%) in RPBE. So rev-vdW-DF2 missed our pass mark (the same).", "Against 15 barriers of small molecules on Ru, Rh, Ir and NiAl, derived from measurements (three are those of functionals that match molecular beams, one of them RPBE), the mean absolute error was 0.41 eV (46% of the mean size) in rev-vdW-DF2, 0.50 (55%) in r²SCAN+rVV10, 0.35 (39%) in optB88-vdW and 0.16 (18%) in RPBE. On average rev-vdW-DF2 put the 7 from the gas 0.56 eV (77%) too low, the 5 splittings on the surface 0.29 eV (31%) too low and the 3 recombinations 0.28 eV (22%) too high. In rev-vdW-DF2, 29 differences between them of over 0.2 eV (0.87 on average) were 58% off, and 86% had the right sign. So rev-vdW-DF2 missed our pass mark (0.2 eV and 25%, with differences under 50% off and 85% right in sign). RPBE met it. Trends between faces are barely tested. No measured case had a halogen, a precursor or a large ligand, or was on Mo or a silicide.", "Against 9 binding energies of H, O and small molecules on Ru, Rh and Ir, derived from measurements, the mean absolute error was 0.33 eV (29% of the mean size) in rev-vdW-DF2, 0.49 (43%) in r²SCAN+rVV10, 0.33 (29%) in optB88-vdW and 0.29 (25%) in RPBE. In rev-vdW-DF2, all of them were too strong. RPBE's error is mostly that of NH₃ and two alkanes, which it binds too weakly or not at all. In rev-vdW-DF2, 7 differences between them of over 0.2 eV (0.61 on average) were 25% off, and 100% had the right sign. So rev-vdW-DF2 missed our pass mark (0.2 eV and 25%, with differences under 50% off and 85% right in sign). Trends between faces are barely tested. No measured case had a halogen, a precursor or a large ligand, or was on Mo or a compound."], "this_network": {"fragments": 75, "steps": {"with a saddle": 107, "with no saddle on their lowest proposed path": 3, "with an estimated top": 4, "dropped, since a fragment of theirs falls apart by itself": 2}, "layers": 17}, "how_steps_are_given": "Each functional's list is the reaction energy and the barrier (electronic, in eV), and log10 of the rate constant per second at 200, 300 and 400 °C. All are for the bare face, and count from reactants that lie apart, so crowding changes them. A rate is the constant times each reactant's coverage, and a landing's is for one site at its dose's pressure. The bonds and the prefactor are rev-vdW-DF2's, and the prefactor goes with the electronic barrier at 300 °C. The lists of fastest steps rank only scissions, chosen transfers and desorption, and not additions or most other reverse steps, which may be faster.", "cycle": {"simulation": "rev-vdW-DF2's at 450 °C", "outcome": "self-limited growth, with solid C favoured", "its last cycle's balance for each Co atom, to two figures, without traces but with side reactions, which an endless supply of gas can make huge": "Co(CH2CHCH2)(CO)3(g) + 17000 SiH2Cl2(g) → 0.97 CoSi2(s) + 0.033 CoSi(s) + 0.21 SiHCl3(g) + 17000 SiCl2(g) + 1.5 C2H2(g) + 3 CO(g) + 17000 H2(g) + 3.7 HCl(g)", "route": "One closed route along that cycle's net flows, for one unit of CoSi2. Others run beside it, so its net reaction needn't be the balance.", "net": {"reaction": "Co(CH2CHCH2)(CO)3(g) + 2 SiH2Cl2(g) → CoSi2(s) + 3/2 C2H2(g) + 3 CO(g) + H2(g) + 4 HCl(g)", "electronic energy, and free energy at 200, 300 and 400 °C with each gas at 1 bar, in eV": {"rev-vdW-DF2": [7.35, 2.67, 1.81, 0.95], "r²SCAN+rVV10": [7.85, 3.17, 2.31, 1.45], "optB88-vdW": [7.63, 2.94, 2.09, 1.22], "RPBE": [6.93, 2.25, 1.39, 0.53]}, "agreement": "The functionals agree on the sign at 300 °C, where they differ by up to 0.92 eV, or 48% of its mean size.", "by_other_methods": {"about": "Enthalpy at 298 K, partly from measurement. The gases and the solid's free atoms are in each method, in Gaussians, with rev-vdW-DF2's vibrations. The atoms condense by their elements' measured enthalpies of sublimation (CRC Handbook, 2000), and a compound forms from its elements in rev-vdW-DF2. It has no spin–orbit coupling, whose lowering of a heavy atom would put deposition further downhill. No rate or simulation uses it. Against the tabulated enthalpies of 12 reductions of gaseous halides and oxides by H₂, the mean absolute error was 0.46 eV (20% of the mean size) in ωB97M-V, 0.55 (23%) in ωB97M(2) and 0.35 (15%) in CCSD(T). So ωB97M-V missed our pass mark (0.5 eV and 15%). On the 26 reactions by which the slabs' methods were checked, the mean absolute error was 0.72 eV (21% of the mean size) in ωB97M-V, 0.85 (25%) in ωB97M(2) and 0.32 (9.4%) in CCSD(T). On the 3 that burn ligands, the mean absolute error was 1.68 eV (2.7% of the mean size) in ωB97M-V, 1.68 (2.7%) in ωB97M(2) and 0.32 (2.1%) in CCSD(T) (on the 1 that gave a value). No scored case had Rh or Ir. The double hybrid ωB97M(2) can break down on Ni and Co complexes: it gives 4.0 eV for Ni(CO)4 → Ni + 4 CO, over twice CCSD(T)'s 1.9. No scored case had Co.", "enthalpy_at_25_°C_eV": {"ωB97M-V": 4.58, "ωB97M(2)": 8.14}}}, "doses": [{"dose": "Co(CH2CHCH2)(CO)3", "sum": "Co(CH2CHCH2)(CO)3(g) → Co* + CHCHCH* + 3 CO(g) + H2(g)", "steps": [{"step": "Co(CH2CHCH2)(CO)3(g) → Co(CH2CHCH2)(CO)3*", "rev-vdW-DF2": [-0.53, 0.0, 3.8, 3.7, 3.4], "r²SCAN+rVV10": [-0.64, 0.0, 3.8, 3.7, 3.7], "optB88-vdW": [-0.67, 0.0, 3.8, 3.7, 3.7], "RPBE": [0.31, 0.31, -4.2, -3.4, -2.8]}, {"step": "Co(CH2CHCH2)(CO)3* → Co(CO)3* + CH2CHCH2*", "note": "Its top isn't a converged saddle, but is held where a learned potential's was. In DFT further bonds parted beyond its top.", "rev-vdW-DF2": [-2.6, 0.1, 11.2, 11.4, 11.5], "r²SCAN+rVV10": [-3.02, 0.14, 10.8, 11.0, 11.2], "optB88-vdW": [-2.37, 0.09, 11.3, 11.4, 11.6], "RPBE": [-2.06, 0.0, 12.2, 12.2, 12.2], "log10_prefactor": 12.3}, {"step": "Co(CO)3* → Co(CO)2* + CO*", "rev-vdW-DF2": [-0.3, 0.31, 9.8, 10.4, 10.8], "r²SCAN+rVV10": [-0.3, 0.44, 8.4, 9.2, 9.7], "optB88-vdW": [-0.36, 0.28, 10.1, 10.6, 10.9], "RPBE": [-0.39, 0.3, 9.9, 10.4, 10.8], "bonds_at_the_saddle": "Co–C 2.16 Å", "log10_prefactor": 13.1}, {"step": "Co(CO)2* → Co(CO)* + CO*", "note": "Its lowest proposed path had no saddle. Any further barrier is the height of a pose on that path over the lowest one.", "rev-vdW-DF2": [-1.37, 0.12, 12.2, 12.5, 12.7], "r²SCAN+rVV10": [-1.51, 0.19, 11.4, 11.8, 12.1], "optB88-vdW": [-1.23, 0.22, 11.1, 11.6, 11.9], "RPBE": [-1.32, 0.22, 11.1, 11.6, 12.0], "log10_prefactor": 13.5}, {"step": "CH2CHCH2* → CH2CHCH* + H*", "rev-vdW-DF2": [-0.18, 0.66, 6.3, 7.4, 8.2], "r²SCAN+rVV10": [-0.31, 0.62, 6.8, 7.8, 8.5], "optB88-vdW": [-0.17, 0.7, 5.9, 7.0, 7.9], "RPBE": [-0.08, 0.73, 5.6, 6.8, 7.7], "bonds_at_the_saddle": "C–H 1.18 Å", "log10_prefactor": 13.2}, {"step": "CH2CHCH* → CHCHCH* + H*", "rev-vdW-DF2": [-0.37, 5.2, 6.7, 7.7], "r²SCAN+rVV10": [-0.55, 0.87, 5.4, 6.8, 7.8], "optB88-vdW": [-0.32, 0.97, 4.4, 6.0, 7.1], "RPBE": [-0.28, 0.92, 4.9, 6.4, 7.5], "bonds_at_the_saddle": "C–H 1.77 Å", "log10_prefactor": 14.5}, {"step": "Co(CO)* → Co* + CO*", "rev-vdW-DF2": [-0.18, 0.56, 6.8, 7.8, 8.5], "r²SCAN+rVV10": [-0.1, 0.66, 5.8, 7.0, 7.8], "optB88-vdW": [-0.23, 0.59, 6.5, 7.6, 8.3], "RPBE": [-0.23, 0.62, 6.2, 7.3, 8.1], "bonds_at_the_saddle": "Co–C 2.11 Å", "log10_prefactor": 12.7}, {"step": "CO* → CO(g)", "times": "3", "rev-vdW-DF2": [1.72, 1.72, -1.8, 1.2, 3.3], "r²SCAN+rVV10": [1.85, 1.85, -3.2, 0.1, 2.4], "optB88-vdW": [1.71, 1.71, -1.7, 1.3, 3.4], "RPBE": [1.39, 1.39, 1.7, 4.1, 5.8], "log10_prefactor": 16.3}, {"step": "2 H* → H2*", "rev-vdW-DF2": [0.13, 0.34, 10.7, 11.4, 11.8], "r²SCAN+rVV10": [0.29, 0.49, 9.2, 10.1, 10.7], "optB88-vdW": [0.09, 0.34, 10.7, 11.4, 11.8], "RPBE": [0.07, 0.31, 11.1, 11.7, 12.1], "bonds_at_the_saddle": "H–H 1.38 Å", "log10_prefactor": 14.4}, {"step": "H2* → H2(g)", "rev-vdW-DF2": [0.39, 0.39, 11.3, 11.8, 12.2], "r²SCAN+rVV10": [0.52, 0.52, 9.9, 10.7, 11.2], "optB88-vdW": [0.36, 0.36, 11.6, 12.1, 12.4], "RPBE": [0.22, 0.22, 13.0, 13.1, 13.1], "log10_prefactor": 15.3}]}, {"dose": "SiH2Cl2", "sum": "Co* + 2 SiH2Cl2(g) + CHCHCH* → CoSi2(s) + 3/2 C2H2(g) + 4 HCl(g)", "steps": [{"step": "SiH2Cl2(g) → SiH2Cl2*", "times": "2", "rev-vdW-DF2": [0.0, 4.9, 4.9, 4.8], "r²SCAN+rVV10": [-0.48, 0.0, 4.9, 4.9, 4.8], "optB88-vdW": [-0.5, 0.0, 4.9, 4.9, 4.8], "RPBE": [0.17, 0.17, -0.5, 0.0, 0.5]}, {"step": "SiH2Cl2* → SiHCl2* + H*, with no saddle by assumption", "times": "2", "note": "Many starts of SiH2Cl2* fell apart as they relaxed on the learned potential PET-MAD, so the simulation lets it split and rejoin with no saddle, beside any path that has one. DFT didn't test that.", "reaction_energy_eV": {"rev-vdW-DF2": -0.88, "r²SCAN+rVV10": -1.17, "optB88-vdW": -0.73, "RPBE": -0.7}}, {"step": "SiHCl2* → SiHCl* + Cl*", "times": "2", "rev-vdW-DF2": [-0.01, 0.28, 9.8, 10.4, 10.7], "r²SCAN+rVV10": [-0.05, 0.35, 9.1, 9.8, 10.2], "optB88-vdW": [-0.01, 0.28, 9.8, 10.4, 10.7], "RPBE": [0.09, 0.4, 8.6, 9.3, 9.9], "bonds_at_the_saddle": "Si–Cl 2.73 Å", "log10_prefactor": 12.8}, {"step": "CHCHCH* → C2H2* + CH*", "rev-vdW-DF2": [0.79, 2.21, -8.9, -5.0, -2.2], "r²SCAN+rVV10": [0.64, 2.32, -10.1, -5.9, -3.0], "optB88-vdW": [0.81, 2.2, -8.8, -4.9, -2.1], "RPBE": [0.76, 2.24, -9.2, -5.2, -2.4], "bonds_at_the_saddle": "C–C 2.43 Å", "log10_prefactor": 14.5}, {"step": "SiHCl* → SiCl* + H*", "times": "2", "rev-vdW-DF2": [-0.46, 0.03, 13.0, 13.0, 13.0], "r²SCAN+rVV10": [-0.69, 0.0, 13.0, 13.1, 13.1], "optB88-vdW": [-0.3, 0.14, 11.8, 12.0, 12.2], "RPBE": [-0.51, 0.0, 13.0, 13.1, 13.1], "bonds_at_the_saddle": "Si–H 2.16 Å", "log10_prefactor": 13.3}, {"step": "SiCl* → Cl* + Si*", "times": "2", "rev-vdW-DF2": [0.95, 2.8, 4.5, 5.8], "r²SCAN+rVV10": [0.47, 1.23, -0.3, 2.0, 3.6], "optB88-vdW": [0.31, 0.86, 3.8, 5.4, 6.5], "RPBE": [0.6, 1.21, 0.0, 2.2, 3.8], "bonds_at_the_saddle": "Si–Cl 2.77 Å", "log10_prefactor": 12.9}, {"step": "CH* → C* + H*", "rev-vdW-DF2": [0.91, 1.78, -4.4, -1.2, 0.9], "r²SCAN+rVV10": [0.86, 1.88, -5.4, -2.1, 0.2], "optB88-vdW": [0.91, 1.8, -4.6, -1.4, 0.8], "RPBE": [0.96, 1.86, -5.2, -1.9, 0.4], "bonds_at_the_saddle": "C–H 1.75 Å", "log10_prefactor": 14.4}, {"step": "Cl* + H* → HCl*", "times": "4", "rev-vdW-DF2": [1.09, 1.17, 1.6, 3.7, 5.1], "r²SCAN+rVV10": [1.31, 1.41, -1.0, 1.5, 3.3], "optB88-vdW": [1.06, 1.15, 1.7, 3.8, 5.2], "RPBE": [0.92, 1.01, 3.2, 5.0, 6.3], "bonds_at_the_saddle": "Cl–H 1.47 Å", "log10_prefactor": 13.9}, {"step": "HCl* → HCl(g)", "times": "4", "rev-vdW-DF2": [0.28, 0.28, 11.7, 12.0, 12.2], "r²SCAN+rVV10": [0.34, 0.34, 10.9, 11.4, 11.7], "optB88-vdW": [0.31, 0.31, 11.3, 11.7, 12.0], "RPBE": [-0.08, 0.0, 13.0, 13.1, 13.1], "log10_prefactor": 14.4}, {"step": "2 C* → C2*", "times": "1/2", "rev-vdW-DF2": [-0.64, 0.95, 3.5, 5.2, 6.4], "r²SCAN+rVV10": [-0.49, 1.35, -0.8, 1.7, 3.5], "optB88-vdW": [-0.66, 4.1, 5.7, 6.9], "RPBE": [-0.55, 1.14, 1.5, 3.6, 5.0], "bonds_at_the_saddle": "C–C 2.17 Å", "log10_prefactor": 13.6}, {"step": "C2* + H* → CHC*", "times": "1/2", "rev-vdW-DF2": [0.86, 4.5, 6.0, 7.1], "r²SCAN+rVV10": [-0.31, 1.09, 2.0, 4.0, 5.4], "optB88-vdW": [-0.41, 0.9, 4.0, 5.7, 6.8], "RPBE": [-0.49, 0.81, 5.0, 6.4, 7.5], "bonds_at_the_saddle": "C–H 1.61 Å", "log10_prefactor": 13.6}, {"step": "CHC* + H* → C2H2*", "times": "1/2", "rev-vdW-DF2": [-1.01, 0.82, 4.9, 6.4, 7.4], "r²SCAN+rVV10": [-0.97, 0.94, 3.6, 5.3, 6.4], "optB88-vdW": [-1.03, 0.9, 4.0, 5.6, 6.7], "RPBE": [-1.07, 0.85, 4.6, 6.1, 7.1], "bonds_at_the_saddle": "C–H 1.60 Å", "log10_prefactor": 13.6}, {"step": "C2H2* → C2H2(g)", "times": "3/2", "rev-vdW-DF2": [2.65, 2.65, -10.1, -5.3, -2.0], "r²SCAN+rVV10": [3.03, 3.03, -14.1, -8.6, -4.8], "optB88-vdW": [2.56, 2.56, -9.1, -4.5, -1.3], "RPBE": [2.01, 2.01, -3.2, 0.3, 2.8], "log10_prefactor": 18.0}, {"step": "Co* → Co(s)", "reaction_energy_eV": {"rev-vdW-DF2": 1.18, "r²SCAN+rVV10": 1.08, "optB88-vdW": 1.07, "RPBE": 1.26}}, {"step": "1/2 Co(s) + Si* → 1/2 CoSi2(s)", "times": "2", "reaction_energy_eV": {"rev-vdW-DF2": -0.68, "r²SCAN+rVV10": -0.55, "optB88-vdW": -0.61, "RPBE": -0.56}}]}]}, "competing_reactions": {"fastest_steps_of_each_reactant_and_ligand": {"Co(CH2CHCH2)(CO)3*": [{"step": "Co(CH2CHCH2)(CO)3* → Co(CH2CHCH2)(CO)3(g)", "rev-vdW-DF2": [0.53, 0.53, 12.1, 12.9, 13.1], "r²SCAN+rVV10": [0.64, 0.64, 10.9, 11.9, 12.6], "optB88-vdW": [0.67, 0.67, 10.6, 11.6, 12.4], "RPBE": [-0.31, 0.0, 13.0, 13.1, 13.1], "log10_prefactor": 17.6}, {"step": "Co(CH2CHCH2)(CO)3* → Co(CO)3* + CH2CHCH2*", "values": "as above"}, {"step": "Co(CH2CHCH2)(CO)3* → Co(CH2CHCH)(CO)3* + H*", "rev-vdW-DF2": [-1.52, 0.1, 11.2, 11.1, 11.0], "r²SCAN+rVV10": [-2.07, 0.0, 13.0, 13.1, 13.0], "optB88-vdW": [-1.25, 0.36, 8.4, 8.8, 9.1], "RPBE": [-0.62, 1.09, 0.7, 2.4, 3.7], "bonds_at_the_saddle": "C–H 1.69 Å", "log10_prefactor": 12.0}], "SiH2Cl2*": [{"step": "SiH2Cl2* → SiHCl2* + H*", "rev-vdW-DF2": [-0.88, 0.0, 13.0, 12.9, 12.8], "r²SCAN+rVV10": [-1.17, 0.0, 13.0, 13.1, 13.1], "optB88-vdW": [-0.73, 0.0, 12.6, 12.6, 12.5], "RPBE": [-0.7, 0.01, 12.3, 12.2, 12.2], "bonds_at_the_saddle": "Si–H 1.56 Å", "log10_prefactor": 12.9}, {"step": "SiH2Cl2* → SiH2Cl2(g)", "rev-vdW-DF2": [12.0, 12.6, 13.0], "r²SCAN+rVV10": [0.48, 0.48, 11.5, 12.2, 12.6], "optB88-vdW": [0.5, 0.5, 11.2, 11.9, 12.4], "RPBE": [-0.17, 0.0, 13.0, 13.1, 13.1], "log10_prefactor": 16.4}, {"step": "SiH2Cl2* → SiH2Cl* + Cl*", "rev-vdW-DF2": [-0.94, 7.6, 8.4, 8.9], "r²SCAN+rVV10": [-1.22, 0.45, 7.4, 8.2, 8.8], "optB88-vdW": [-0.8, 0.48, 7.1, 7.9, 8.5], "RPBE": [-0.64, 0.73, 4.4, 5.7, 6.7], "bonds_at_the_saddle": "Cl–Si 2.20 Å", "log10_prefactor": 12.1}], "CH2CHCH2*": [{"step": "CH2CHCH2* → CH2CHCH* + H*", "values": "as above"}], "CO*": [{"step": "CO* → CO(g)", "values": "as above"}, {"step": "CO* → C* + O*", "rev-vdW-DF2": [-0.12, 2.06, -9.5, -5.8, -3.2], "r²SCAN+rVV10": [-0.36, 2.14, -10.3, -6.5, -3.8], "optB88-vdW": [-0.15, 2.07, -9.5, -5.8, -3.2], "RPBE": [0.16, 2.39, -13.0, -8.6, -5.6], "bonds_at_the_saddle": "C–O 1.78 Å", "log10_prefactor": 12.4}]}, "the_precursor_alone": {"about": "One dose and purge of the precursor on the clean face at 400 °C, in rev-vdW-DF2's simulation.", "gases_given_off_less_taken_up_per_nm2": {"CO(g)": 11, "H2(g)": 3.6, "Co(CH2CHCH2)(CO)3(g)": -3.6, "C2H2(g)": 0.0073}, "left_on_each_nm2": {"Si*": 5.1, "Co*": 4.0, "CHCHCH*": 3.6}, "one_of_its_routes": "Co(CH2CHCH2)(CO)3(g) → Co* + CHCHCH* + 3 CO(g) + H2(g)", "steps": [{"step": "Co(CH2CHCH2)(CO)3(g) → Co(CH2CHCH2)(CO)3*", "values": "as above"}, {"step": "Co(CH2CHCH2)(CO)3* → Co(CO)3* + CH2CHCH2*", "values": "as above"}, {"step": "Co(CO)3* → Co(CO)2* + CO*", "values": "as above"}, {"step": "Co(CO)2* → Co(CO)* + CO*", "values": "as above"}, {"step": "CH2CHCH2* → CH2CHCH* + H*", "values": "as above"}, {"step": "CH2CHCH* → CHCHCH* + H*", "values": "as above"}, {"step": "Co(CO)* → Co* + CO*", "values": "as above"}, {"step": "CO* → CO(g)", "times": "3", "values": "as above"}, {"step": "2 H* → H2*", "values": "as above"}, {"step": "H2* → H2(g)", "values": "as above"}]}, "by_thermodynamics": {"about": "Each reactant's most favourable overall reaction by itself or with the film, whatever its rate, among the calculated solids and this network's gases, by rev-vdW-DF2's free energy at 300 °C.", "Co(CH2CHCH2)(CO)3": {"reaction": "17/2 CoSi2(s) + Co(CH2CHCH2)(CO)3(g) → 19/2 CoSi(s) + 3/2 SiO2(s) + 6 SiC(s) + 5/2 H2(g)", "electronic energy, and free energy at 200, 300 and 400 °C with each gas at 1 bar, in eV": {"rev-vdW-DF2": [-11.69, -11.76, -11.69, -11.6], "r²SCAN+rVV10": [-12.51, -12.58, -12.5, -12.42], "optB88-vdW": [-12.02, -12.09, -12.01, -11.93], "RPBE": [-8.55, -8.62, -8.55, -8.46]}, "agreement": "The functionals agree on the sign at 300 °C, where they differ by up to 3.95 eV, or 35% of its mean size."}, "SiH2Cl2": {"reaction": "SiH2Cl2(g) → 1/2 Si(s) + 1/2 SiCl4(g) + H2(g)", "electronic energy, and free energy at 200, 300 and 400 °C with each gas at 1 bar, in eV": {"rev-vdW-DF2": [-0.11, -0.29, -0.31, -0.35], "r²SCAN+rVV10": [-0.09, -0.27, -0.3, -0.33], "optB88-vdW": [-0.08, -0.26, -0.29, -0.32], "RPBE": [0.05, -0.13, -0.16, -0.19]}, "agreement": "The functionals agree on the sign at 300 °C, where they differ by up to 0.15 eV, or 57% of its mean size."}}, "decomposition_in_the_gas": {"method": "Single points in Gaussian bases in our DFT code, on PBE0-D3(BJ) structures, for the single steps that a search with the learned potential OrbMol-v2 found likeliest. Saddles have transition-state theory's rates, and bonds that break without one a ceiling, from rejoining at every collision. The rates are for 10 Pa of the vapour in 100 Pa of N2, and are forward ones alone, so less is lost where the products rejoin. Surfaces, chains and routes of several steps aren't counted, and can be far faster. Against 5 measured rates of silanes' and aluminium alkyls' eliminations at high pressure, the rates were off by a mean factor of 18.1 in ωB97M-V, 19.8 in PBE0-D3(BJ) and 86.0 in r²SCAN-D4. As free-energy barriers, in ωB97M-V, 8 differences between them of over 0.2 eV (0.68 on average) were 29% off, and 100% had the right sign. So ωB97M-V missed our pass mark (tenfold, with differences under 50% off and 85% right in sign). No transition metal's rate was checked, nor the slowing at low pressure. These rates aren't in the simulation.", "Co(CH2CHCH2)(CO)3": {"fastest_at_400_°C": "Co(CH2CHCH2)(CO)3 → Co(CH2CHCH2)(CO)2 + CO", "log10 of a ceiling on the calculated channels' forward rate per second at 200, 300 and 400 °C": {"ωB97M-V": [5.6, 6.3, 6.6], "PBE0-D3(BJ)": [4.8, 5.8, 6.3], "r²SCAN-D4": [3.1, 4.9, 5.8], "ωB97M(2)": [0.8, 3.6, 5.1], "CCSD(T)": [4.6, 5.7, 6.3]}}, "SiH2Cl2": {"fastest_at_400_°C": "SiH2Cl2 → SiHCl + HCl", "log10 of the calculated channels' forward rate per second at 200, 300 and 400 °C": {"ωB97M-V": [-18.9, -13.3, -9.4], "PBE0-D3(BJ)": [-17.4, -12.1, -8.4], "r²SCAN-D4": [-18.2, -12.7, -8.9], "ωB97M(2)": [-19.7, -14.0, -10.0], "CCSD(T)": [-19.3, -13.6, -9.7]}}}}, "simulated_growth": {"about": "Simulated every 25 °C. Growth is the metal's atoms a nm² in the last cycle, and counts from 0.15. It's unlimited, as in chemical vapour deposition, if it's over 30 or if a dose of the precursor by itself still deposits over a quarter as much after 200 to 1,900 s of it, on the shared steps, which lack any traps or routes that this cycle's add. That deposit may then still be changing, by tenfold or more. What one reactant deposits otherwise is named at about that share, and etching is a net loss of the metal. Such rates assume an endless supply of gas. Self-limited growth needn't be saturated, since the cycle may clear the residues that stop a reactant by itself. A window is where growth is self-limited, the metal's share of the deposit is within 9 at.% of the film's, the precursor doesn't go on depositing with its residues, and no foreign solid is named. One is named only if it's favoured at the end of every dose (in unlimited growth, of the precursor's), among the elements and the incomplete set of compounds, nearly all binary, that were calculated. The face also has to hold over one atom a nm² of each of its foreign elements, even if only in whole ligands, so a solid may be favoured within a window too. Of several, the one that gains most for each of its atoms is named, though another may be more stable. Where the cycles swing, and no solid passes that test in all of them, one that passes it in over half of them is named. All four functionals put every checked deposition from a halide, a carbonyl or RuO4 too far uphill, by about half of its enthalpy's mean size, so a lack of growth, or etching, may be false even where they agree.", "doubt": "The precursor's carbon has no sink in the model's main runs, so any that stays shuts the face, and limits the growth by assumption. A lack of deposition by the precursor alone, or a window's upper end, is therefore no sign that it's stable. In the other limit, if its carbon can also become graphite with no barrier, which may be too easy, the precursor alone first goes on depositing at 475 °C in rev-vdW-DF2. Only bare C atoms and chains become graphite, so any other fragments can jam the face, and delay that by over 100 K. At 50 °C in rev-vdW-DF2 the cycles don't settle, but swing, and their mean is given. Such swings need the model's uniform layer, and may not be real. Near or below the simulated amounts of SiCl*, DFT's layers rebuild the face or react, so their saturation is unsure, and a real face may go on reacting.", "rev-vdW-DF2": {"outcomes": {"50 °C": "no growth of CoSi2", "75 to 425 °C": "no growth of CoSi2, with solid C favoured", "450 to 625 °C": "self-limited growth, with solid C favoured", "650 °C": "self-limited growth"}, "°C": [100, 150, 200, 250, 300, 350, 400], "Co in a cycle": [0.015, 0.013, 0, 0, 0, 0.0075, 0.024], "Si in a cycle": [0.03, 0.025, 0.0083, 0, 0.0062, 0.015, 0.049], "Co from the precursor alone, with no sink for its carbon": [0, 0, 0, 0, 0, 0, 0], "Co from the precursor alone, if its residues can form solids, and its carbon graphite, with no barrier": [0, 0, 0, 0, 0, 0, 0], "still_changing_in_the_last_cycle": "100 to 400 °C", "earlier_cycles_that_did_grow_where_the_last_doesn't,_if_ten_or_more": {"250 °C": 11, "275 °C": 10}, "where_the_layer_swings_from_cycle_to_cycle_so_that_the_last_ones'_mean_is_given": "50 °C", "C left in broken ligands by its first dose": [3.6, 4.2, 6.7, 10, 10, 11, 11], "at_400_°C_where_the_cycles_give_no_growth": {"left_on_each_nm2": {"Si*": 12, "CHCHCH*": 4.9, "Co*": 1.8, "SiCl*": 1.7}, "most_limiting_step": "CHCHCH* → C2H2* + CH*, in the dose and purge of SiH2Cl2. Its barrier on the bare face is 2.21 eV. Made ten times faster both ways, it raises the growth a few cycles later from 0.024 to 0.26, the most of 33 tried that pile up no residue. Over the last 20 of 200 more cycles the mean growth is 0.27 with that haste, and 0.018 without."}}, "r²SCAN+rVV10": {"outcomes": {"50 to 75 °C": "no growth of CoSi2", "100 to 475 °C": "no growth of CoSi2, with solid C favoured", "500 to 650 °C": "self-limited growth, with solid C favoured"}, "°C": [100, 150, 200, 250, 300, 350, 400], "Co in a cycle": [0, 0.016, 0, 0, 0, 0, 0], "Si in a cycle": [0, 0.032, 0, 0, 0, 0, 0.0054], "Co from the precursor alone, with no sink for its carbon": [0, 0, 0, 0, 0, 0, 0], "Co from the precursor alone, if its residues can form solids, and its carbon graphite, with no barrier": [0, 0, 0, 0, 0, 0, 0], "still_changing_in_the_last_cycle": "150 °C", "C left in broken ligands by its first dose": [6.5, 8.2, 11, 14, 15, 15, 15], "at_400_°C_where_the_cycles_give_no_growth": {"left_on_each_nm2": {"Si*": 7.1, "CHCHCH*": 5.0, "SiCl*": 3.9, "Co*": 0.42}, "most_limiting_step": "None was confirmed. Making Cl* + H* → HCl* ten times faster both ways raises the growth a few cycles later from 0.0025 to 0.01, the most of 25 tried that pile up no residue, but that gain fades. Over the last 20 of 200 more cycles the mean growth is 0.00054 with that haste, and 0.00093 without. No other step was followed so long."}}, "optB88-vdW": {"outcomes": {"50 °C": "no growth of CoSi2", "75 to 400 °C": "no growth of CoSi2, with solid C favoured", "425 to 525 °C": "self-limited growth, with solid C favoured", "550 to 650 °C": "self-limited growth"}, "°C": [100, 150, 200, 250, 300, 350, 400], "Co in a cycle": [0, 0, 0, 0, 0, 0.0059, 0.045], "Si in a cycle": [0, 0, 0, 0, 0, 0.012, 0.091], "Co from the precursor alone, with no sink for its carbon": [0.0089, 0.013, 0, 0, 0, 0, 0], "Co from the precursor alone, if its residues can form solids, and its carbon graphite, with no barrier": [0.0089, 0.013, 0, 0, 0, 0, 0], "still_changing_in_the_last_cycle": "50 to 100 and 325 to 400 °C", "earlier_cycles_that_did_grow_where_the_last_doesn't,_if_ten_or_more": {"300 °C": 12, "325 °C": 10, "400 °C": 10}, "C left in broken ligands by its first dose": [3.4, 5.3, 9.8, 10, 10, 10, 11], "at_400_°C_where_the_cycles_give_no_growth": {"left_on_each_nm2": {"Si*": 14, "CHCHCH*": 5.0, "Co*": 1.8, "SiCl*": 0.45}, "most_limiting_step": "CHCHCH* → C2H2* + CH*, in the dose and purge of SiH2Cl2. Its barrier on the bare face is 2.20 eV. Made ten times faster both ways, it raises the growth a few cycles later from 0.045 to 0.28, the most of 30 tried that pile up no residue. Over the last 20 of 200 more cycles the mean growth is 0.29 with that haste, and 0.042 without."}}, "RPBE": {"outcomes": {"50 to 650 °C": "no growth of CoSi2"}, "°C": [100, 150, 200, 250, 300, 350, 400], "Co in a cycle": [0, 0, 0, 0, 0, 0, 0], "Si in a cycle": [0, 0, 0, 0, 0, 0, 0.0057], "Co from the precursor alone, with no sink for its carbon": [0, 0, 0, 0, 0, 0, 0], "Co from the precursor alone, if its residues can form solids, and its carbon graphite, with no barrier": [0, 0, 0, 0, 0, 0, 0], "C left in broken ligands by its first dose": [0, 0, 0, 0, 0, 0.008, 0.014], "at_400_°C_where_the_cycles_give_no_growth": {"left_on_each_nm2": {"Si*": 10, "Co*": 4.6}}}, "rev-vdW-DF2, if every adsorbate crowds every other": {"50 to 75 °C": "no growth of CoSi2", "100 to 425 °C": "no growth of CoSi2, with solid C favoured", "450 to 475 °C": "self-limited growth, with solid C favoured", "500 °C": "self-limited growth, with solid C favoured; the precursor by itself deposits more if its residues can form Co3C (which is unstable to its elements at 300 °C, and so stands for an impure film)", "525 to 650 °C": "self-limited growth; the precursor by itself deposits more if its residues can form Co3C (which is unstable to its elements at 300 °C, and so stands for an impure film)"}, "rev-vdW-DF2, if a metal atom can join or leave the film with one halogen, as at a kink": {"50 °C": "no growth of CoSi2", "75 to 425 °C": "no growth of CoSi2, with solid C favoured", "450 to 625 °C": "self-limited growth, with solid C favoured", "650 °C": "self-limited growth"}}, "one_simulated_cycle": {"about": "Cycle 100 of rev-vdW-DF2's simulation at 450 °C, on each nm². Only the largest amounts are given.", "doses": [{"dose": "Co(CH2CHCH2)(CO)3", "gases_given_off_less_taken_up": {"CO(g)": 1.2, "H2(g)": 0.45, "Co(CH2CHCH2)(CO)3(g)": -0.39, "SiCl2(g)": 0.13, "C2H2(g)": 0.12}, "left_after_its_purge": {"Si*": 6.6, "CHCHCH*": 3.8, "Co*": 3.6, "SiCl*": 3.2, "C2*": 0.1}, "change_in_solids": {"CoSi(s)": 0.21, "CoSi2(s)": -0.037}}, {"dose": "SiH2Cl2", "gases_given_off_less_taken_up": {"SiH2Cl2(g)": -6500, "H2(g)": 6500, "SiCl2(g)": 6500, "HCl(g)": 1.4, "C2H2(g)": 0.46, "SiHCl3(g)": 0.08}, "left_after_its_purge": {"Si*": 6.6, "CHCHCH*": 3.6, "SiCl*": 3.5, "Co*": 3.4}, "change_in_solids": {"CoSi2(s)": 0.41, "CoSi(s)": -0.2}}]}, "simulated_window_up_to_400_°C": {"rev-vdW-DF2": "none", "r²SCAN+rVV10": "none", "optB88-vdW": "none", "RPBE": "none", "agreement": "No functional has one.", "rev-vdW-DF2, if every adsorbate crowds every other": "none", "rev-vdW-DF2, if a metal atom can join or leave the film with one halogen, as at a kink": "none"}}